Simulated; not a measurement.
{"material": "amorphous H₅₀Si₅₀ at 1.932 g/cm³", "family": "covalent amorphous films", "design": {"base": "Si", "second": "H", "second_percent": 50, "third": null, "third_percent": 0, "fourth": null, "fourth_percent": 0, "packing": 96}, "nominal_atomic_percent": {"H": 50.0, "Si": 50.0}, "method": "Learned potentials (NEPs) cooled 6 melts of about 152 atoms (starting temperature 1900 to 2200 K) at 4.5 to 73 K/ps, at the design's density. Of several coolings of each, the amorphous one of lowest energy was annealed by the learned potential PET-MAD. The amorphous ones were 6 from NEP89. r²SCAN+rVV10 then relaxed each glass's atoms at 0 K. Springs hindered gas molecules from forming while it was hot, and where there is Si they also hinder any O from bonding to C or H. The density is an input. So fast a quench leaves far more dangling bonds than a real film has, and the composition may really crystallise or unmix. VASP then calculated the cells in r²SCAN+rVV10 at one k-point, without spin. A cell counts as relaxed if no force is over 0.15 eV/Å. A learned potential proposes how the ions follow a strain or a field, and directions in which it slides are pinned. That can leave one cell's modulus a fifth too high. The moduli are Voigt's averages, an upper bound. Neighbours are counted within 0.4 Å of the sum of their covalent radii but not across four-membered rings, and their means are over the atoms other than hydrogen. The mean bond length averages each kind of bond's median, and leaves out bonds to hydrogen. The formation energy is from the elements' crystals and molecules, whose runs had their own cutoff and k-meshes, with no correction. The electrons' responses are plain r²SCAN's. The spectrum is of independent electrons on a finer mesh, with the empty bands raised by HSE06's shift. The index is at 633 nm, from ε∞ in a finite field, with that spectrum's dispersion. A defect's absorption can pull a cell's index below √ε∞.", "check_against_measurements": {"summary": "Against measurements on deposited films, at their measured densities, this method's mean error, and its root-mean-square error in a change, were: Young's modulus 15% high and 31% (9 cases, and 4 with no value); index 31% high and 76% (10 cases, and 7 with no value); dielectric constant κ 4% low and 23% (13 cases, and 1 with no value). Over amorphous materials of all sorts, they were 1% high and 2% for 50 bond lengths, and 1% high and 13% for 53 coordination numbers. The index did no better than predicting no change. No formation energy or thermal conductivity was compared.", "properties": {"Young's modulus": {"bar": "missed, with an error in a change of 31%, against a bar of 22% and 143% for predicting no change", "least_change_taken_as_resolved": "37%"}, "dielectric constant κ": {"bar": "missed, with an error in a change of 23%, against a bar of 15% and 40% for predicting no change", "least_change_taken_as_resolved": "27%"}, "mean bond length": {"bar": "missed, with an error in a change of 2.7% among films, against a bar of 2% and 22% for predicting no change", "least_change_taken_as_resolved": "4%"}, "mean coordination number": {"bar": "missed, with an error in a change of 13% (15% among films), against a bar of 10% and 69% for predicting no change", "least_change_taken_as_resolved": "17%"}}, "failed": {"refractive index": "an error in a change of 76%, against a bar of 3.5% and 18% for predicting no change"}}, "density_g_per_cm3": {"mean": 1.932, "standard_error": 0.0, "cells": 6}, "youngs_modulus_gpa": {"mean": 60.492, "standard_error": 1.404, "cells": 6}, "refractive_index": {"mean": 3.059, "standard_error": 0.039, "cells": 3}, "static_dielectric_constant": {"mean": 9.783, "standard_error": 0.257, "cells": 3}, "mean_coordination": {"mean": 3.989, "standard_error": 0.005, "cells": 6}, "mean_bond_length_angstrom": {"mean": 2.318, "standard_error": 0.003, "cells": 6}, "formation_energy_ev_per_atom": {"mean": 0.18, "standard_error": 0.004, "cells": 6}, "pressure_gpa": {"mean": 4.828, "standard_error": 0.129, "cells": 6}, "reuss_lower_bound_on_youngs_modulus_gpa": 56.123, "neighbours": {"H": {"Si": {"number": 1.015, "median_distance_angstrom": 1.485}}, "Si": {"H": {"number": 1.015, "median_distance_angstrom": 1.485}, "Si": {"number": 2.974, "median_distance_angstrom": 2.318}}}, "notes_on_the_results": {"remarks": ["Cell 2 gave no response to a field. Its ε∞ was very uneven or far too large, as a level in the gap can make it, and is left out.", "HSE06's highest filled and lowest empty levels at Γ, which may be a defect's, lie 0.63, 0.26, 1.37, 1.42 eV apart in the cells. It puts the six levels on each side of the gap 0.44 eV further apart, on average, than r²SCAN does.", "The cells' own indices are 3.101, 3.096, 2.979.", "These cells' mean spectrum absorbs at the index's wavelength (α is about 30,000 cm⁻¹), so that figure is the real part."]}, "run_times": ["melt and quenches on learned NEPs in LAMMPS, and an anneal on PET-MAD-S 1.6, 6 runs (152 atoms): 6,860 to 9,334 s each on 4 vCPUs (AMD EPYC).", "r²SCAN+rVV10 relaxation in VASP, 6 runs (152 atoms): 348 to 968 s each on 16 vCPUs (AMD EPYC, Intel Xeon).", "r²SCAN response to a field in VASP, 4 runs (152 atoms): 1,072 to 1,375 s each on 16 vCPUs (AMD EPYC).", "r²SCAN+rVV10 force constants in VASP, 4 runs (152 atoms): 398 to 663 s each on 16 vCPUs (AMD EPYC, Intel Xeon).", "r²SCAN+rVV10 elastic constants in VASP, 6 runs (152 atoms): 464 to 1,083 s each on 16 vCPUs (AMD EPYC, Intel Xeon).", "HSE06 levels in VASP, 4 runs (152 atoms): 40 to 1,863 s each on 16 vCPUs (AMD EPYC, Intel Xeon).", "r²SCAN optical spectrum in VASP, 4 runs (152 atoms): 313 to 426 s each on 16 vCPUs (AMD EPYC, Intel Xeon)."]}